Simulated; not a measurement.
{"formula": "Ti2Fe2Ir2GaAl", "space_group": "P-4m2", "property": "electric field gradients and quadrupole couplings", "method": {"name": "r²SCAN", "program": "dft", "known_error": "These runs use's own PAW data, which differ from the ground state's."}, "notes": ["The gradients are for atoms at rest. Vzz is the tensor's principal value of largest size. A coupling is the size of eQVzz/h, for the isotope's tabulated quadrupole moment Q (Stone, IAEA, INDC(NDS)-0833, 2021). A site's number counts its element's sites in the structure's order.", "Spin–orbit coupling is left out, which can move the gradients at and beside Ir. In our tests it moved some heavy elements' by next to nothing, and Bi's in Bi₂Se₃ by over half.", "The remaining notes are on the crystal's structure and ground state.", "r²SCAN puts the magnetic metals Cr, Fe and Co too low in energy beside many of their compounds, so one that has been made can seem unstable, most of all where that element is among its competing phases.", "In an intermetallic compound, boride, carbide or silicide of a transition metal, the gap in r²SCAN can be too wide as well as too narrow."], "caution": "Some of these results are doubtful; see the notes after them.", "structure": {"cell": {"a": 4.207, "c": 5.952}, "sites": [["Ti", "1a", 0, 0, 0], ["Ti", "1c", 0.5, 0.5, 0.5], ["Fe", "2g", 0, 0.5, 0.2507], ["Ir", "2g", 0, 0.5, 0.7473], ["Ga", "1b", 0.5, 0.5, 0], ["Al", "1d", 0, 0, 0.5]], "relaxed_in": "r²SCAN", "starting_structure": "a calculated one from the Open Quantum Materials Database"}, "values": {"sites": {"Ti1": {"Vzz_1e21_V_per_m2": -0.98, "asymmetry": 0.0, "isotope": "49Ti", "quadrupole_coupling_size_MHz": 5.88, "highest_NQR_line_MHz": 1.26}, "Ti2": {"Vzz_1e21_V_per_m2": 1.0, "asymmetry": 0.0, "isotope": "49Ti", "quadrupole_coupling_size_MHz": 5.95, "highest_NQR_line_MHz": 1.28}, "Fe": {"Vzz_1e21_V_per_m2": -0.063, "asymmetry": 0.58}, "Ir": {"Vzz_1e21_V_per_m2": -1.31, "asymmetry": 0.87, "Vzz_axis": "at right angles to c", "isotope": "191Ir", "quadrupole_coupling_size_MHz": 25.8, "highest_NQR_line_MHz": 14.4}, "Ga": {"Vzz_1e21_V_per_m2": 0.141, "asymmetry": 0.0, "isotope": "69Ga", "quadrupole_coupling_size_MHz": 0.583, "highest_NQR_line_MHz": 0.291}, "Al": {"Vzz_1e21_V_per_m2": -0.046, "asymmetry": 0.0, "isotope": "27Al", "quadrupole_coupling_size_MHz": 0.161, "highest_NQR_line_MHz": 0.048}}}, "ground_state": {"method": "r²SCAN", "program": "dft", "energy_above_hull_meV_per_atom": 23, "magnetic_order": "none"}, "notes_on_the_results": {"notes": ["By Löwdin's projections in the DFT code, Ir's d orbitals hold 8.04 electrons, and dxy + dx²−y² − (dxz + dyz)/2 − dz² is −0.01, with z along the axis of Vzz. These counts move charge from anions to cations, so they compare only between sites with like neighbours, and to about 0.03 electron. A positive imbalance makes Vzz more positive, but uneven p orbitals, which aren't counted, often outweigh it.", "The gradient at Ir is less sure than the known error says.", "Where the asymmetry is near 1, Vzz's sign and axis say little."]}, "run_times": {"this_property": ["r²SCAN single point with electric field gradients (8 atoms, 768 k-points): 48 s on 4 vCPUs (Intel Xeon).", "r²SCAN single point (8 atoms, 768 k-points): 34 s on 4 vCPUs (AMD EPYC).", "Together these used 5.5 vCPU-minutes."]}}